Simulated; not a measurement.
{"formula": "Ag2Ga2GeO6", "space_group": "C2/m", "property": "dielectric response", "method": {"name": "r²SCAN perturbation theory, at 0 K", "program": "dft", "known_error": "In our tests against measurements, in r²SCAN, electronic permittivities under 5, in transition metals' compounds, were typically 10% off (4 crystals), and static ones under 20 were 4% off (85, mostly measured at room temperature)."}, "notes": ["In our tests on crystals that have gaps under 1.5 eV and no Pb or Bi, the electronic permittivity was up to 40% off.", "The indices and the reflectance, at normal incidence, hold well below the gap and above the vibrations, and the polarisability is by Clausius and Mossotti's relation. A single permittivity is a mean over directions, and the single index and the reflectance follow from the mean electronic permittivity. The principal indices are listed lowest first, and the birefringence is their spread.", "Tensors have x along a and y in the plane of a and b, and a Born tensor is that of the atom at its site's listed position, with a row for each direction of the field. An element's sites are numbered in the structure's order.", "The listed frequencies are harmonic, at Γ and transverse, with each degenerate set given once. Stability away from Γ wasn't calculated.", "The remaining notes are on the crystal's structure and ground state.", "r²SCAN puts Cu's and Ag's filled d levels too high, so such a compound's gap is typically 0.8 to 1.5 eV too narrow, and can close."], "caution": "Some of these results are doubtful; see the notes after them.", "values": {"static_permittivity": 8.67, "electronic_permittivity": 4.11, "ionic_permittivity": 4.56, "refractive_index": 2.03, "principal_refractive_indices": [2.007, 2.033, 2.039], "birefringence": 0.031, "reflectance_below_the_gap": 0.115, "electronic_polarisability_Å3_per_formula_unit": 16.9, "static_permittivity_tensor": [[10.0, 0, -0.28], [0, 9.99, 0], [-0.28, 0, 5.98]], "electronic_permittivity_tensor": [[4.13, 0, -0.02], [0, 4.16, 0], [-0.02, 0, 4.03]], "born_charges_e": [{"site": "Ag", "mean": 1.13, "tensor": [[0.72, 0, -0.02], [0, 0.73, 0], [0.04, 0, 1.94]]}, {"site": "Ga", "mean": 3.06, "tensor": [[3.54, 0, 0.02], [0, 3.44, 0], [0.26, 0, 2.19]]}, {"site": "Ge", "mean": 3.75, "tensor": [[4.03, 0, -0.09], [0, 4.33, 0], [-0.7, 0, 2.89]]}, {"site": "O1", "mean": -1.96, "tensor": [[-2.35, 0, 0.09], [0, -2.13, 0], [-0.06, 0, -1.39]]}, {"site": "O2", "mean": -2.05, "tensor": [[-1.96, -0.14, -0.02], [-0.08, -2.1, 0.09], [0.06, 0.03, -2.09]]}], "infrared_active_frequencies_cm-1": [65, 71, 162, 237, 316, 320, 384, 400, 415, 434, 495, 537, 584, 624, 632], "permittivity_that_each_adds": [0.19, 0.11, 0.07, 0.06, 0.09, 0.37, 1.69, 1.29, 0.03, 0.05, 0.05, 0.01, 0.45, 0.0, 0.1], "other_optical_frequencies_cm-1": [97, 106, 139, 157, 291, 293, 378, 384, 425, 462, 479, 554, 602, 624, 672], "highest_polar_longitudinal_frequency_cm-1": 705}, "structure": {"cell": {"a": 5.076, "b": 8.806, "c": 6.344, "beta": 101.43}, "sites": [["Ag", "4g", 0, 0.1659, 0], ["Ga", "4h", 0, 0.3377, 0.5], ["Ge", "2c", 0, 0, 0.5], ["O", "4i", 0.3538, 0, 0.6552], ["O", "8j", 0.1175, 0.1634, 0.3379]], "relaxed_in": "r²SCAN", "starting_structure": "a calculated one from the Alexandria database"}, "ground_state": {"method": "r²SCAN", "program": "dft", "energy_above_hull_meV_per_atom": 53, "magnetic_order": "none"}, "notes_on_the_results": {"notes": ["The least direct gap is only 1.49 eV in r²SCAN, whose gaps are usually too narrow, so the electronic permittivity and the figures that grow with it may be too large. In our tests r²SCAN's ε∞ was 7% above measurement in GaAs, but 29% in Cu₂O, whose band edge has d states.", "Of the 4.56 that the ions add to the mean permittivity, 1.69 comes from the vibration at 384 cm⁻¹ (kinetic energy 69% O and 23% Ge), 1.29 from that at 400 cm⁻¹ (65% O and 27% Ge) and 0.45 from that at 584 cm⁻¹ (74% O and 17% Ge). The lowest vibration that adds 0.1 or more is at 65 cm⁻¹ (58% Ag, 21% Ga and 11% O), and adds 0.19. The polar vibrations' mean frequency, weighted by what each adds and taken over inverse squares, is 218 cm⁻¹.", "The lowest optical vibration's kinetic energy is 58% Ag, 21% Ga and 11% O, and the highest one's 100% O.", "The structure's symmetry forbids piezoelectricity."]}, "run_times": {"this_property": ["r²SCAN DFPT Γ-point phonons, permittivity and Born charges with their ground state (11 atoms, 180 k-points, further k-points of its own for the field's response): 1.9 min on 16 vCPUs (Intel Xeon)."]}}